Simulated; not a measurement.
{"formula": "CaMn2PN", "space_group": "Cmcm", "property": "magnetic ground state among collinear orders", "method": {"name": "r²SCAN", "program": "dft", "known_error": "On insulators without a U in our tests, it told rightly whether a magnet has a net moment or is an antiferromagnet in 124 of 135, missed measured ordered moments by 0.4 μB on average, and gave an order to 9 of 22 that really have none. Its competing phases and elements may have used one too. Put on one zero, their energies agreed within 0.13 meV per atom in nine of ten, but about one magnetic run in fifty ended in another state."}, "notes": ["The moments are spins alone, and a site's is that within a sphere whose radius is about 0.4 of its atom's shortest bond."], "caution": "Some of these results are doubtful; see the notes after them.", "values": {"magnetic_order": "antiferromagnetic", "kind_of_order_is_decided_in_this_method": true, "net_moment_μB_per_formula_unit": 0.0, "site_moments_μB": {"Mn": [2.89, -2.89]}, "list_of_orders": [{"order": "the ground state's order (spins opposed in all of the Mn–Mn pairs at 2.78 Å, none at 3.67 Å and all at 3.73 Å)", "energy_meV_per_magnetic_atom": -448}, {"order": "spins opposed in 2/3 of the Mn–Mn pairs at 2.78 Å, none at 3.67 Å and all at 3.73 Å", "energy_meV_per_magnetic_atom": -392}, {"order": "spins opposed in 2/3 of the Mn–Mn pairs at 2.78 Å, all at 3.67 Å and all at 3.73 Å", "energy_meV_per_magnetic_atom": -324}, {"order": "spins opposed in 1/3 of the Mn–Mn pairs at 2.78 Å, all at 3.67 Å and all at 3.73 Å", "energy_meV_per_magnetic_atom": -278}, {"order": "parallel spins", "energy_meV_per_magnetic_atom": 0}]}, "structure": {"cell": {"a": 3.675, "b": 11.211, "c": 7.044}, "sites": [["Ca", "4c", 0, 0.4636, 0.25], ["Mn", "8f", 0, 0.1632, 0.0525], ["P", "4c", 0, 0.7344, 0.25], ["N", "4a", 0, 0, 0]], "relaxed_in": "r²SCAN", "starting_structure": "a calculated one, made by putting other elements into a structure from the Materials Project or the Crystallography Open Database and relaxing it with the learned potential PET-OMat"}, "ground_state": {"method": "r²SCAN", "program": "dft", "energy_above_hull_meV_per_atom": 0}, "notes_on_the_results": {"notes": ["By their coarse meshes of k-points, the list's energies can be several meV off.", "Spins are opposed in all of the Mn–Mn pairs at 2.78 Å and in none at 3.67 Å. The pairs that N bridges at over 140° are Mn–N–Mn at 3.73 Å (180°), all opposed.", "This is the lowest state found from 33 collinear starts. The list's distances and energies, per Mn, are from rougher runs with fewer k-points, on one structure close to the final one. With the two compared states relaxed and with the full k-points, this state lies 395 meV per Mn below parallel spins. The list leaves out further states, from −236 up. In the list, the states at −392, −324, −278 and 0 are metals.", "Calculated moments can open a gap as narrow as this crystal's in one that is really a metal, as r²SCAN's do in TaSe₂, though a real gap may also be wider."]}}